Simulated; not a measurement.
{"formula": "FrCu3TiS4", "space_group": "P2_1/m", "property": "relaxed structure and formation energy", "method": {"name": "r²SCAN", "program": "dft", "known_error": "On compounds other than oxides and halides in our tests, it missed measured formation enthalpies by 0.06 eV per atom and volumes by 1.6% on average."}, "notes": ["A learned potential took the relaxation's first steps, and DFT finished it. No distortion of lower symmetry was looked for, except any that an order of spins or orbitals brings, so the crystal may be unstable against one.", "The values with spin–orbit coupling rest on a further run, with no atom moved. All the others leave it out.", "The hull is built from a list of measured and predicted phases of these elements, in the same method. Most of those were relaxed by a learned potential and then loosely by DFT, which in a few left the potential's cell as it was.", "A label such as Cu1 counts that element's sites, in the structure's order.", "Our list of phases has no other structure of this formula, so none was compared.", "Nearly all the compounds of Fr from which the hull is built are copies of like elements' compounds, so a missing competing phase is likelier than usual.", "Francium has no stable isotope, so this crystal is radioactive.", "r²SCAN puts Cu's and Ag's filled d levels too high, so such a compound's gap is typically 0.6 to 1.1 eV too narrow, and can close."], "values": {"formation_energy_eV_per_atom": -0.982, "energy_above_hull_meV_per_atom": 0, "band_gap_eV": 1.72, "gap_is_direct": false, "least_direct_gap_eV": 1.91, "density_g_per_cm3": 4.72, "volume_Å3_per_atom": 23.04, "magnetic_order": "none", "formation_energy_with_spin_orbit_eV_per_atom": -0.982, "band_gap_with_spin_orbit_eV": 1.71, "least_direct_gap_with_spin_orbit_eV": 1.9, "dimensions_of_bonding": 3, "is_polar": false, "nearest_neighbours_Å": {"Ti–S": 2.22, "Cu–S": 2.28, "Fr–S": 3.66}, "neighbours": {"Fr": "9 S at 3.66 to 3.84 Å [2 more S at 4.60 Å]", "Cu1": "4 S (1 at 2.28, 2 at 2.35 and 1 at 2.45 Å), 2 Cu at 2.67 Å and 2 Ti at 2.78 Å [CuS₄ tetrahedron, angles 103 to 113°]", "Cu2": "4 S at 2.33 to 2.44 Å, 3 Cu (1 at 2.60, 1 at 2.67 and 1 at 2.97 Å) and 1 Ti at 2.80 Å [CuS₄ tetrahedron, angles 104 to 113°]", "Ti": "4 S (1 at 2.22, 2 at 2.30 and 1 at 2.33 Å) and 4 Cu (2 at 2.78 and 2 at 2.80 Å) [TiS₄ tetrahedron]", "S1": "1 Ti at 2.33 Å, 5 Cu (2 at 2.38, 2 at 2.44 and 1 at 2.45 Å) and 1 Fr at 3.73 Å", "S2": "1 Ti at 2.22 Å, 1 Cu at 2.28 Å (Ti–S–Cu 76°) and 4 Fr (1 at 3.66, 1 at 3.70 and 2 at 3.79 Å)", "S3": "1 Ti at 2.30 Å, 3 Cu (1 at 2.33, 1 at 2.34 and 1 at 2.35 Å) and 2 Fr at 3.79 and 3.84 Å"}, "lowest_mixture_of_other_formulas": [{"formula": "Cu4TiS4", "space_group": "I-42m", "share_of_atoms": 0.5, "formation_energy_eV_per_atom": -0.729, "structure_is_from": "the Materials Project"}, {"formula": "Fr2Cu2TiS4", "space_group": "P4_2/mcm", "share_of_atoms": 0.5, "formation_energy_eV_per_atom": -1.21, "structure_is_by_analogy": true}], "energy_above_that_mixture_meV_per_atom": -12}, "structure": {"cell": {"a": 5.565, "b": 7.568, "c": 10.211, "beta": 105.4}, "sites": [["Fr", "2e", 0.2012, 0.25, 0.3758], ["Cu", "2e", 0.6493, 0.25, 0.8014], ["Cu", "4f", 0.2684, 0.5053, 0.004], ["Ti", "2e", 0.1481, 0.25, 0.7987], ["S", "2e", 0.0162, 0.25, 0.997], ["S", "2e", 0.8161, 0.25, 0.6203], ["S", "4f", 0.3921, 0.0042, 0.8033]], "relaxed_in": "r²SCAN", "before_relaxation": {"source": "a guess, made by putting other elements into another crystal's structure, with its cell estimated from like compounds, by learned potentials and a fit to DFT's volumes", "space_group": "P2_1/m", "cell": {"a": 5.604, "b": 7.572, "c": 10.035, "beta": 106.07}, "sites": [["Fr", "2e", 0.2011, 0.25, 0.3825], ["Cu", "2e", 0.6435, 0.25, 0.7954], ["Cu", "4f", 0.2703, 0.5047, 0.0048], ["Ti", "2e", 0.1465, 0.25, 0.7957], ["S", "2e", 0.0143, 0.25, 0.9973], ["S", "2e", 0.813, 0.25, 0.6119], ["S", "4f", 0.3871, 0.0031, 0.7973]]}}, "notes_on_the_results": {"notes": ["Through its 4 S, Cu1 shares edges with 2 Cu and 2 Ti, and corners with 4 Cu (Cu–S–Cu 111 to 112°). Through its 4 S, Cu2 shares edges with 3 Cu and 1 Ti, and corners with 6 Cu (Cu–S–Cu 99 to 175°) and 2 Ti. Through its 4 S, Ti shares edges with 4 Cu, and corners with 4 Cu. That count leaves out Fr.", "The formation energy is relative to bcc Fr (a calculated form, as the solid has never been made), fcc Cu, ω-Ti (lower in r²SCAN than its usual form) and orthorhombic S₈.", "The relaxed crystal is itself among the listed phases, one built by analogy with a form of CsCu₃TiS₄.", "No moments survive from a start with parallel spins.", "The band gap is indirect, from a point near k = (0.4, 0, 0.22) to Γ. The least direct gap lies at a point near k = (0.36, 0, 0.19). Here k is in the reciprocal axes of the conventional cell."]}, "run_times": {"relaxation_and_ground_state": ["The learned potential PET-MAD, first guess at the structure, which DFT may not use (18 atoms): 11 s on 4 vCPUs (AMD EPYC).", "r²SCAN single point, 2 runs (18 atoms): 36 s (16 k-points) and 2.4 min (24 k-points, spin-polarised) on 4 vCPUs (Intel Xeon).", "r²SCAN single point (18 atoms, 96 k-points): 30 s on 16 vCPUs (Intel Xeon).", "r²SCAN relaxation (18 atoms, 24 k-points, 8 steps): 71 s on 16 vCPUs (Intel Xeon).", "r²SCAN single point with band energies, 2 runs (18 atoms, 24 k-points): 22 s (bands at 26 k-points) and 36 s (bands at 82 k-points) on 16 vCPUs (Intel Xeon).", "r²SCAN single point with band energies (18 atoms, 24 k-points, bands at 20 k-points): 62 s on 4 vCPUs (Intel Xeon).", "r²SCAN+SOC single point with band energies (18 atoms, 16 k-points, bands at 15 k-points): 3.0 min on 16 vCPUs (Intel Xeon).", "Together these used 1.8 vCPU-hours."]}}